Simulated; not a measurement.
{"formula": "Ga2Sn2S5", "space_group": "Pna2_1", "property": "an insulator's quasiparticle gap, with spin–orbit coupling", "method": {"name": "G₀W₀ with spin–orbit coupling, starting from the crystal as relaxed in r²SCAN", "program": "dft", "run_in": "G₀W₀ with spin–orbit coupling", "as_run": ["G₀W₀ from r²SCAN, by the DFT code, on the structure that r²SCAN relaxed in the DFT code, with the screening's full dependence on frequency and without phonons. Each band edge is then moved as spin–orbit coupling moves it in r²SCAN."], "by_quantity": ["band gap, least direct gap: G₀W₀ from r²SCAN, plus r²SCAN's shift by spin–orbit coupling"], "in_general": "One step of many-body perturbation theory corrects the band edges, usually r²SCAN's. With elements beyond Ni, each then moves as spin–orbit coupling moves it in r²SCAN. Excitons and phonons are left out. On 23 heavy-atom crystals it missed measured gaps by 0.2 eV on average and 0.9 at worst, mostly too wide. Beyond those, CsF's was 0.8 too narrow. Copper's filled d levels make gaps about 1 eV too narrow, probably partly because our basis is incomplete. The DFT code calculates the quasiparticle levels, and r²SCAN's with and without the coupling. Our own scripts extrapolate the first in plane waves and k-points, interpolate them onto the crystal's denser bands, and add the coupling's effect.", "caveats": ["No parameter was fitted to measurement, but r²SCAN is G₀W₀'s usual start here because it came nearest to measured gaps in tests, which may have included this crystal."]}, "notes": ["G₀W₀ from r²SCAN, by the DFT code, on the structure that r²SCAN relaxed in the DFT code, with the screening's full dependence on frequency and without phonons. Each band edge is then moved as spin–orbit coupling moves it in r²SCAN."], "caution": "Some of these results are doubtful; see the notes after them.", "structure": {"cell": {"a": 12.554, "b": 6.328, "c": 10.973}, "sites": [["Ga", "4a", 0.1815, 0.1546, 0], ["Ga", "4a", 0.2307, 0.6471, 0.1663], ["Sn", "4a", 0.0215, 0.4469, 0.5256], ["Sn", "4a", 0.0377, 0.0496, 0.297], ["S", "4a", 0.0059, 0.1438, 0.0588], ["S", "4a", 0.0597, 0.6469, 0.2416], ["S", "4a", 0.1736, 0.9802, 0.8157], ["S", "4a", 0.2131, 0.4904, 0.6424], ["S", "4a", 0.228, 0.4956, 0.9799]], "relaxed_in": "r²SCAN", "starting_structure": "a measured one from the Crystallography Open Database"}, "values": {"band_gap_by_G₀W₀_plus_r²SCAN's_shift_by_spin–orbit_coupling_in_eV": 2.58, "least_direct_gap_by_G₀W₀_plus_r²SCAN's_shift_by_spin–orbit_coupling_in_eV": 2.67, "excess_of_the_least_direct_gap_over_the_band_gap_by_G₀W₀_plus_r²SCAN's_shift_by_spin–orbit_coupling_in_eV": 0.09}, "notes_on_the_results": {"notes": ["Band gap in G₀W₀, with spin–orbit coupling: 2.58 eV, indirect, from Γ to a point near k = (0.5, 0.33, 0.04). The least direct gap is 2.67 eV, at a point near k = (0, 0.27, 0). Here k is in the reciprocal axes of the conventional cell. Without the coupling the band gap is 2.65 eV. The steps and the error that follow are of that gap.", "In r²SCAN, G₀W₀'s two edge states lie 1.99 eV apart. With bare exact exchange in place of r²SCAN's exchange and correlation they would lie 7.1 eV apart, so screening takes back 4.5 eV. The quasiparticles' weights Z are 0.77 at the top and 0.79 at the bottom.", "Convergence: 8 k-points, with the screening and the empty bands cut off at 100 eV, give an unconverged 2.53 eV. Extrapolating the mesh, from 4 and 8 points, changes that by −0.02 eV. Extrapolating the basis, by runs with harder PAW files and cutoffs of up to 260 eV on a coarser mesh, and by a remainder that is fitted to higher cutoffs in small cells, changes it by +0.14 eV. An edge lies between the mesh's points, where the correction is interpolated. The numerical error is about ±0.06 eV, mostly from the basis."], "on_the_method": {"caveats": ["An edge lies between the mesh's points, where the correction is interpolated. The numerical error is about ±0.06 eV, mostly from the basis."], "uncertainty_of_the_calculation": {"band gap": "0.06 eV"}}}, "run_times": {"this_calculation": ["G₀W₀@r²SCAN quasiparticle energies with their ground state, 3 runs (36 atoms): from 38 s (2 k-points, 2,148 bands, 100 eV screening cutoff) to 2.4 min (4 k-points, 2,148 bands, 100 eV screening cutoff) on 16 vCPUs (AMD EPYC), summing to 4.3 min.", "G₀W₀@r²SCAN quasiparticle energies with their ground state, 3 runs (36 atoms): from 2.0 min (2 k-points, 4,428 bands, 165 eV screening cutoff) to 12 min (2 k-points, 8,531 bands, 260 eV screening cutoff) on 60 vCPUs, summing to 16 min.", "r²SCAN single point with band energies, 2 runs (36 atoms, 12 k-points): 21 s (bands at 2 k-points) and 26 s (bands at 4 k-points) on 4 vCPUs.", "r²SCAN+SOC single point with band energies (36 atoms, 12 k-points, with a search for the band edges over many further k-points): 2.4 min on 16 vCPUs (AMD EPYC).", "Together these used 18 vCPU-hours."]}}